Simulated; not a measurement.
{"formula": "CuInHfS3", "space_group": "P2_1/m", "property": "effective masses", "method": {"name": "r²SCAN without spin–orbit coupling or phonons, as the bare bands' conductivity masses, averaged over each edge's carriers at 300 K", "program": "The DFT code and BoltzTraP2 26.3.1"}, "notes": ["A carrier's mass is the harmonic mean over directions.", "The distance to the next band is the least at one k-point, among the states within 0.1 eV of the edge.", "Values are capped at 50 mₑ. A heavier mass is only rough, and the interpolation's noise can make it far too light.", "Coordinates of k are in the reciprocal axes of the conventional cell.", "The remaining notes are on the crystal's structure and ground state.", "r²SCAN puts Cu's and Ag's filled d levels too high, so such a compound's gap is typically 0.6 to 1.1 eV too narrow, and can close."], "caution": "Some of these results are doubtful; see the notes after them.", "structure": {"cell": {"a": 7.821, "b": 3.697, "c": 9.82, "beta": 112.63}, "sites": [["Cu", "2e", 0.0753, 0.25, 0.1013], ["In", "2e", 0.2786, 0.25, 0.8087], ["Hf", "2e", 0.6941, 0.25, 0.6623], ["S", "2e", 0.0834, 0.25, 0.3378], ["S", "2e", 0.5529, 0.25, 0.3741], ["S", "2e", 0.7597, 0.25, 0.9316]], "relaxed_in": "r²SCAN", "starting_structure": "a calculated one from the Open Quantum Materials Database"}, "values": {"electron_mass_mₑ": 0.81, "electron_masses_by_direction_mₑ": {"along b": 0.46, "at 5° from the normal to the bc plane": 0.82, "at 5° from c": 3.5}, "electron_density_of_states_mass_mₑ": 1.4, "effective_density_of_conduction_states_at_300_K_per_cm3": 4e+19, "conduction_bottom_at": "near k = (0.07, 0, 0.28)", "distance_to_the_next_conduction_band_eV": 0.21, "hole_mass_mₑ": 1.4, "hole_masses_by_direction_mₑ": {"along b": 0.67, "along [101]": 1.8, "at 14° from [10−1]": "over 50"}, "hole_density_of_states_mass_mₑ": 3.0, "effective_density_of_valence_states_at_300_K_per_cm3": 1.3e+20, "valence_top_at": "Γ", "distance_to_the_next_valence_band_eV": 0.15}, "ground_state": {"method": "r²SCAN", "program": "dft", "energy_above_hull_meV_per_atom": 58, "magnetic_order": "none"}, "notes_on_the_results": {"notes": ["Holes, whose edge lies at Γ: 0.67 mₑ along b, 1.82 along [101] and 50 at 14° from [10−1], with a harmonic mean of 1.45. Their density-of-states mass, with all bands and valleys, is 3.00 mₑ. At the edge's own wavevector, the next band lies 0.66 eV lower. Among the states within 0.1 eV of the edge, that vertical distance falls to about 0.15 eV.", "HSE06 puts the valence top at zone-boundary point k = (0.5, 0, −0.5), so the holes' masses may differ from these.", "The gap of these bands, 0.80 eV, is well under HSE06's with spin–orbit coupling, 1.43, so their edges may be other states than the real ones, or have other shapes."], "on_the_method": {"known_error": "These bands' gap is far from HSE06's, which our tests don't cover, and a light band's mass can then be off by a factor of two or more."}}, "run_times": {"this_property": ["r²SCAN single point with band energies, 5 runs (12 atoms, 100 k-points): from 10 s (bands at 72 k-points) to 19 s (bands at 320 k-points) on 16 vCPUs (AMD EPYC), summing to 71 s.", "r²SCAN single point with band energies (12 atoms, 100 k-points, bands at 1 k-point): 15 s on 4 vCPUs (AMD EPYC).", "BoltzTraP2, band interpolation and Boltzmann transport (12 atoms, 4 bands, 578 irreducible k-points): 8 s on 4 vCPUs (AMD EPYC).", "Together these used 20 vCPU-minutes."]}}